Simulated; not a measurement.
{"formula": "C32H36N8O2Tl2", "space_group": "P-1", "property": "effective masses", "method": {"name": "r²SCAN+rVV10 without spin–orbit coupling or phonons, as the bare bands' conductivity masses, averaged over each edge's carriers at 300 K", "program": "The DFT code and BoltzTraP2 26.3.1"}, "notes": ["A carrier's mass is the harmonic mean over directions.", "The distance to the next band is the least at one k-point, among the states within 0.1 eV of the edge.", "A density-of-states mass gives the effective density of states at 300 K, and can lie under the conductivity mass where a band isn't parabolic.", "Spin–orbit coupling on its heavy atoms can change the masses markedly.", "Values are capped at 50 mₑ. A heavier mass is only rough, and the interpolation's noise can make it far too light.", "Coordinates of k are in the reciprocal axes of the conventional cell.", "The remaining notes are on the crystal's structure and ground state.", "The gap in r²SCAN+rVV10 is typically 20 to 30% too narrow, by our tests."], "caution": "Some of these results are doubtful; see the notes after them.", "structure": {"cell": {"a": 7.513, "b": 9.593, "c": 11.273, "alpha": 108.42, "beta": 97.54, "gamma": 91.74}, "sites": [["Tl", "2i", 0.2405, 0.0822, 0.4046], ["C", "2i", 0.0016, 0.8092, 0.0178], ["C", "2i", 0.0414, 0.9242, 0.1318], ["C", "2i", 0.0853, 0.6786, 0.0008], ["C", "2i", 0.1025, 0.461, 0.3537], ["C", "2i", 0.1656, 0.9089, 0.2292], ["C", "2i", 0.2079, 0.6627, 0.0986], ["C", "2i", 0.2328, 0.2484, 0.6855], ["C", "2i", 0.2491, 0.7776, 0.2125], ["C", "2i", 0.281, 0.3591, 0.8012], ["C", "2i", 0.3016, 0.2572, 0.5791], ["C", "2i", 0.3518, 0.8633, 0.709], ["C", "2i", 0.3961, 0.4794, 0.8101], ["C", "2i", 0.4179, 0.377, 0.5884], ["C", "2i", 0.4452, 0.8579, 0.8317], ["C", "2i", 0.4643, 0.4887, 0.7037], ["C", "2i", 0.4581, 0.0064, 0.937], ["O", "2i", 0.1264, 0.3083, 0.296], ["N", "2i", 0.1431, 0.8598, 0.5596], ["N", "2i", 0.1748, 0.8337, 0.6699], ["N", "2i", 0.2953, 0.9019, 0.5323], ["N", "2i", 0.429, 0.9062, 0.6247], ["H", "2i", 0.0265, 0.9754, 0.8556], ["H", "2i", 0.04, 0.521, 0.643], ["H", "2i", 0.0121, 0.2549, 0.2968], ["H", "2i", 0.0539, 0.5894, 0.9119], ["H", "2i", 0.0952, 0.1799, 0.0584], ["H", "2i", 0.1537, 0.5246, 0.2987], ["H", "2i", 0.1753, 0.5024, 0.4504], ["H", "2i", 0.1416, 0.156, 0.6798], ["H", "2i", 0.2274, 0.3504, 0.8836], ["H", "2i", 0.2723, 0.5606, 0.087], ["H", "2i", 0.346, 0.7637, 0.2874], ["H", "2i", 0.3234, 0.0457, 0.9442], ["H", "2i", 0.3703, 0.776, 0.8585], ["H", "2i", 0.4334, 0.5656, 0.9004], ["H", "2i", 0.4193, 0.1782, 0.1793], ["H", "2i", 0.4752, 0.3831, 0.5064], ["H", "2i", 0.4438, 0.4188, 0.2894], ["H", "2i", 0.4621, 0.9118, 0.0874]], "relaxed_in": "r²SCAN+rVV10", "starting_structure": "a measured one from the Crystallography Open Database"}, "values": {"electron_mass_mₑ": 9.3, "electron_masses_by_direction_mₑ": {"at 15° from c": 6.3, "at 10° from the normal to the bc plane": 8.3, "at 7° from b": 22}, "electron_density_of_states_mass_mₑ": 6.3, "effective_density_of_conduction_states_at_300_K_per_cm3": 4e+20, "conduction_bottom_at": "zone-boundary point k = (0, 0, 0.5)", "distance_to_the_next_conduction_band_eV": 0.0, "hole_mass_mₑ": 23, "hole_masses_by_direction_mₑ": {"at 12° from [1−11]": 11, "at 8° from [1−1−1]": 42, "at 23° from [110]": "over 50"}, "hole_density_of_states_mass_mₑ": 17, "effective_density_of_valence_states_at_300_K_per_cm3": 1.7e+21, "valence_top_at": "near k = (0.44, −0.36, 0.25)", "distance_to_the_next_valence_band_eV": 0.0}, "ground_state": {"method": "r²SCAN+rVV10", "program": "dft", "energy_above_hull_meV_per_atom": 246, "magnetic_order": "none"}, "notes_on_the_results": {"notes": ["Holes, whose edge lies at a point near k = (0.44, −0.36, 0.25): 10.8 mₑ at 12° from [1−11], 42.0 at 8° from [1−1−1] and 67 at 23° from [110], with a harmonic mean of 22.9. Their density-of-states mass, with all bands and valleys, is 16.6 mₑ. At the edge's own wavevector, the next band lies 0.07 eV lower. Among the states within 0.1 eV of the edge, that vertical distance falls to zero.", "HSE06 puts the valence top at zone-boundary point k = (0, 0, 0.5), so the holes' masses may differ from these."], "on_the_method": {"known_error": "We have no test on bands as narrow as its electrons' and holes', whose masses depend strongly on the functional, and whose real carriers often hop as small polarons."}}, "run_times": {"this_property": ["r²SCAN+rVV10 single point with band energies, 6 runs (80 atoms, 18 k-points): from 14 s (bands at 1 k-point) to 83 s (bands at 320 k-points) on 16 vCPUs (AMD EPYC), summing to 5.2 min.", "BoltzTraP2, band interpolation and Boltzmann transport (80 atoms, 18 bands, 357 irreducible k-points): 5 s on 4 vCPUs (AMD EPYC).", "Together these used 83 vCPU-minutes."]}}